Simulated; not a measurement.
{"formula": "Tl2CeAg2Te4", "space_group": "C2/m", "property": "spin–orbit splittings at the band edges", "method": {"name": "r²SCAN with spin–orbit coupling", "program": "dft", "known_error": "In our tests on 11 semiconductors with no atom heavier than tellurium, r²SCAN's split-off energies were typically 5% under the measured ones (in Carrier and Wei, arXiv:cond-mat/0403409), while its gaps are usually too narrow, and its spin splittings have had only one test against measurement (Sakano et al., arXiv:1205.3005)."}, "notes": ["The bands, and so the gap, were made self-consistent with spin–orbit coupling, with no atom moved.", "The crystal has an inversion, which with time reversal keeps every level twofold, so no band's spins are split.", "Coordinates of k are in the reciprocal axes of the conventional cell.", "The remaining notes are on the crystal's structure and ground state.", "r²SCAN leaves the 4f electron of trivalent Ce at the Fermi level, which can make an insulator a metal. A partly filled 4f shell has several states in r²SCAN, and a calculation can end in one that is up to 0.1 eV per atom above the lowest.", "The ground state's two gaps alone don't show whether spin–orbit coupling has inverted the bands.", "r²SCAN+rVV10 puts Cu's and Ag's filled d levels too high, so such a compound's gap is typically 0.6 to 1.1 eV too narrow, and can close."], "caution": "Some of these results are doubtful; see the notes after them.", "structure": {"cell": {"a": 15.523, "b": 4.468, "c": 9.984, "beta": 128.14}, "sites": [["Tl", "4i", 0.3704, 0, 0.3001], ["Ag", "4i", 0.31, 0, 0.6252], ["Ce", "2a", 0, 0, 0], ["Te", "4i", 0.0743, 0, 0.3677], ["Te", "4i", 0.3383, 0, 0.9319]], "relaxed_in": "r²SCAN+rVV10", "starting_structure": "a calculated one, made by putting other elements into a structure from the Materials Project or the Crystallography Open Database and relaxing it with the learned potential PET-OMat"}, "values": {"r²SCAN_gap_without_the_coupling_eV": 0.24, "r²SCAN_gap_with_the_coupling_eV": 0.14, "valence_top_at": "zone-boundary point k = (1, 0, −0.5)", "conduction_bottom_at": "zone-boundary point k = (0.5, 0.5, 0)", "valence_spin_splitting_meV": 0, "valence_spin_splitting_coefficient_α_eV_Å": 0, "conduction_spin_splitting_meV": 0, "conduction_spin_splitting_coefficient_α_eV_Å": 0}, "ground_state": {"method": "r²SCAN+rVV10", "program": "dft", "energy_above_hull_meV_per_atom": 2, "magnetic_order": "none"}, "notes_on_the_results": {"notes": ["In so narrow a gap the coupling may have inverted the bands, which this calculation doesn't check.", "Without the coupling, neither edge is a threefold level that lies clear of the other bands, so no split-off energy is given.", "The remaining notes are on the crystal's structure and ground state.", "Its Ce comes out tetravalent, with no moment, which is doubtful in a compound without N, O, F or Cl: in our tests Ce was trivalent in all 30 such compounds that had a gap and a measured structure, though most of their formulas ask for that. So the real crystal, if it exists, may have moments on Ce, and then a narrower gap or none, whatever the method's usual error."]}, "run_times": {"this_property": ["r²SCAN single point, 2 runs (9 atoms): 10 s (135 k-points) and 15 s (40 k-points) on 4 vCPUs.", "r²SCAN single point with band energies (9 atoms, 96 k-points, bands at 149 k-points): 18 s on 16 vCPUs (AMD EPYC).", "r²SCAN single point with band energies (9 atoms, 96 k-points, bands at 38 k-points): 43 s on 4 vCPUs (Intel Xeon).", "r²SCAN+SOC single point with band energies (9 atoms, 60 k-points, with a search for the band edges over many further k-points): 25 s on 16 vCPUs (Intel Xeon).", "Together these used 16 vCPU-minutes."]}}